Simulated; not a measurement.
{"formula": "ZrPtZn", "space_group": "Cmcm", "property": "Bader charges", "method": {"name": "r²SCAN, with Bader's analysis of the density", "program": "our DFT code", "known_error": "In our tests on over 100 crystals, our DFT code's and VASP's mean charges of an element differed by 0.01 e in the median, and by about 0.3 e at most, in perchlorates, where our DFT code's match a calculation with all the electrons."}, "notes": ["A Bader charge is not an oxidation state: in a salt it's usually smaller, and in an alloy it also counts how the atoms share the space.", "Our own script averages the atoms' charges, and gives any maximum of the density on a bond between two like atoms of a non-metal or metalloid to those atoms.", "Electrons between the atoms, as in an electride, count as an atom's unless the density has a maximum there.", "The values leave out spin–orbit coupling."], "values": {"mean_charges_e": {"Zr": 1.77, "Pt": -1.82, "Zn": 0.05}, "mean_basin_volumes_Å3": {"Zr": 13.6, "Pt": 24.3, "Zn": 14.3}}, "structure": {"cell": {"a": 4.325, "b": 9.116, "c": 5.29}, "sites": [["Zr", "4c", 0, 0.2972, 0.25], ["Pt", "4c", 0, 0.6083, 0.25], ["Zn", "4a", 0, 0, 0]], "relaxed_in": "r²SCAN", "starting_structure": "a calculated one, made by putting other elements into a structure from the Materials Project or the Crystallography Open Database and relaxing it with the learned potential PET-OMat"}, "ground_state": {"method": "r²SCAN", "program": "our DFT code", "energy_above_hull_meV_per_atom": 0, "magnetic_order": "none"}, "run_times": {"this_property": ["Our DFT code, r²SCAN single point with Bader charges (6 atoms, 960 k-points): 28 s on 4 vCPUs (AMD EPYC)."]}}